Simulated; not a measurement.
{"formula": "BaCo2P2", "space_group": "P3_221", "property": "effective masses", "method": {"name": "r²SCAN without spin–orbit coupling or phonons, as the bare bands' conductivity masses, averaged over each edge's carriers at 300 K", "program": "The DFT code and BoltzTraP2 26.3.1", "known_error": "We have no test on the edges of a gap that may lie between d levels, whose masses depend strongly on the functional."}, "notes": ["A carrier's mass is the harmonic mean over directions.", "The distance to the next band is the least at one k-point, among the states within 0.1 eV of the edge.", "Coordinates of k are in the reciprocal axes of the conventional cell.", "The remaining notes are on the crystal's structure and ground state.", "r²SCAN puts the magnetic metals Cr, Fe and Co too low in energy beside many of their compounds, so one that has been made can seem unstable, most of all where that element is among its competing phases."], "caution": "Some of these results are doubtful; see the notes after them.", "values": {"electron_mass_mₑ": 0.91, "electron_masses_by_direction_mₑ": {"in the ab plane": 1.2, "along c": 0.61}, "electron_density_of_states_mass_mₑ": 3.5, "effective_density_of_conduction_states_at_300_K_per_cm3": 1.6e+20, "conduction_bottom_at": "near k = (0, 0.26, 0.2)", "distance_to_the_next_conduction_band_eV": 0.0, "hole_mass_mₑ": 1.2, "hole_masses_by_direction_mₑ": {"in the ab plane": 1.8, "along c": 0.73}, "hole_density_of_states_mass_mₑ": 4.1, "effective_density_of_valence_states_at_300_K_per_cm3": 2.1e+20, "valence_top_at": "near k = (0.21, 0, 0.1)", "distance_to_the_next_valence_band_eV": 0.0}, "structure": {"cell": {"a": 6.596, "c": 6.944}, "sites": [["Ba", "3a", 0.4055, 0, "2/3"], ["Co", "3a", 0.8822, 0, "2/3"], ["Co", "3b", 0.4871, 0, "1/6"], ["P", "6c", 0.1317, 0.7943, 0.0429]], "relaxed_in": "r²SCAN", "starting_structure": "a guess, made by putting other elements into a known structure and scaling its cell"}, "ground_state": {"method": "r²SCAN", "program": "dft", "energy_above_hull_meV_per_atom": 236, "magnetic_order": "none"}, "notes_on_the_results": {"notes": ["HSE06 puts the valence top near k = (0.25, 0.25, 0), so the holes' masses may differ from these.", "The gap of these bands, 0.20 eV, is well under HSE06's with spin–orbit coupling, 0.55, but HSE06 can overstate the gaps of such compounds, so either may be the nearer.", "The remaining notes are on the crystal's structure and ground state.", "The crystal lies 236 meV per atom above another structure of this formula, one built by analogy with a form of BaNi₂P₂, in space group I4/mmm.", "In r²SCAN, a gap as narrow as this crystal's is often half the real one, or less."]}, "run_times": {"this_property": ["r²SCAN single point with band energies, 2 runs (15 atoms, 5×5×5 k-mesh): 26 s (bands at 2 k-points) and 41 s (bands at 31 k-points) on 4 vCPUs (Intel Xeon).", "r²SCAN single point with band energies, 5 runs (15 atoms, 5×5×5 k-mesh): from 31 s (bands at 247 k-points) to 70 s (bands at 320 k-points) on 16 vCPUs (Intel Xeon), summing to 3.8 min.", "BoltzTraP2, band interpolation and Boltzmann transport (15 atoms, 8 bands, 606 irreducible k-points): 23 s on 4 vCPUs (Intel Xeon).", "Together these used 67 vCPU-minutes."]}}